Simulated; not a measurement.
{"step": "H2* → 2 H*", "covered_by": "CO*, 10 in the cell, or 9.8 a nm²", "face": "Ru(0001)", "about": "Part of a network of reactions for the thermal atomic layer deposition of Ru on itself. The slab was cut from the crystal at rev-vdW-DF2's lattice (a = 2.711, c = 4.276 Å), and is 6.4 Å thick, with its lowest 50% of atoms held. In rev-vdW-DF2's tests of this slab with Cl, CO and an adatom, a finer k-mesh than the energies' moved an energy of adsorption by up to 0.01 eV (0.5%), a wider cell (where the site was the same) by 0.01 eV (0.6%), and more held layers by 0.07 eV (3.3%), where the percentages are of those energies' mean size.", "method": "Plane-wave PAW DFT in our DFT code. rev-vdW-DF2 made the structures and vibrations, from starts that learned potentials proposed, and r²SCAN+rVV10, optB88-vdW and RPBE are single points on those structures. optB88-vdW is close kin to rev-vdW-DF2, so their agreement shows little. RPBE has no dispersion, so it binds large fragments too weakly, to the slab and to each other. A star marks what is adsorbed. Energies are electronic, with no zero-point energy unless they say so. PET-MAD ran with D3 dispersion. The slab is Ru64, with its lowest 32 atoms held, in a cell of 1.02 nm² by 22.5 Å, with a dipole correction. Its k-mesh is 2×2 shifted for structures and 3×3 shifted for energies, which are extrapolated from a Gaussian smearing of 0.2 eV. Each energy had a search for lower electronic states. rev-vdW-DF2's also tested for a magnet, and the other methods have spin only where it found one. In a bond or a structure the slab's atoms are marked (s) and the layer's (l), and z is from the slab's highest atom under the layer alone. Atoms count as bonded within 1.22 times the sum of their covalent radii plus 0.1 Å, and hollows of different stacking aren't told apart. Wavenumbers are with the slab held still, so by the reduced mass the stretch of a bond to one of its atoms is too low, by up to about half where that atom is much the lighter. The layer is held still too, so the stretch of a heavy atom's bond to one of its light atoms can be several times too low. The layer's copies are spectators, and whatever the equation names is added to them. Every structure has that same count, which stay whole on the slab but are arranged anew, and its energy is taken against the layer alone, as its own search arranged it, which needn't be the lowest way. What is added can squeeze the spectators into the rest of a small cell, which can cost more than on a wide face at this coverage. Only a metal atom that is added, bare or in a complex, may bond to spectators, and not if one of its ligands is their like. Any other bond to one counts as another species, and so as another step. Whether such a layer would form, or last at a process's temperature, isn't tested here. Each reactant and product is at its lowest found, in a cell of its own with the whole layer. But H2* was sought by landing the free molecule, so a lower form may lie behind a barrier. A path may pass through such a form, and the values still count from the given one.", "the_layer_alone_in_rev-vdW-DF2": {"copies_by_their_bonds": {"C to 3 Ru": 7, "C to 1 Ru": 3}}, "search": "The learned potential PET-MAD began 18 scans and 40 guesses with the bonds half made, tried tops in 64 further arrangements of the spectators, and refined the lowest. DFT tried 3 of its lowest paths, and a lower one may exist. Moves between sites, of the spectators too, are taken to be faster than the step.", "known_errors": ["Against 15 barriers of small molecules on Ru, Rh, Ir and NiAl, derived from measurements (three are those of functionals that match molecular beams, one of them RPBE), the mean absolute error was 0.41 eV (46% of the mean size) in rev-vdW-DF2, 0.50 (55%) in r²SCAN+rVV10, 0.35 (39%) in optB88-vdW and 0.16 (18%) in RPBE. On average rev-vdW-DF2 put the 7 from the gas 0.56 eV (77%) too low, the 5 splittings on the surface 0.29 eV (31%) too low and the 3 recombinations 0.28 eV (22%) too high. In rev-vdW-DF2, 29 differences between them of over 0.2 eV (0.87 on average) were 58% off, and 86% had the right sign. So rev-vdW-DF2 missed our pass mark (0.2 eV and 25%, with differences under 50% off and 85% right in sign). RPBE met it. Trends between faces are barely tested. No measured case had a halogen, a precursor or a large ligand, or was on Mo or a silicide.", "That check is of clean faces. Among spectators only two values were checked, water's binding among O on Ru and CO's barrier to burning among O on Rh (with 0.44 of a layer, against the measured 0.5), and the mean absolute error was 0.18 eV (20% of the mean size) in rev-vdW-DF2, 0.33 (37%) in r²SCAN+rVV10, 0.18 (21%) in optB88-vdW and 0.27 (30%) in RPBE. These are too few for a pass.", "A lower arrangement may exist. A fragment that is no step's reactant has seldom had such a start.", "Of 161 random states and tops on covered faces, a search twice as long from another seed found one lower by over 0.1 eV for 29 (18%), by 1.12 eV at most, and only a higher one for 25. It found one for 1 of the 2 that had none.", "In 14 random cases with no spin in the narrower cells, VASP's r²SCAN+rVV10 gave the saddles' heights over their two ends within 0.008 eV of this program's on average (1.0% of their mean size), and 0.04 eV at worst."], "outcome": "The top is a saddle that was converged on DFT's forces, with a negative curvature along its mode. DFT relaxations from its two sides gave the structures before and after it. Those could stop at 0.05 eV/Å, so either may be a shelf and no true minimum.", "top_above_the_reactants_eV": {"covered": {"rev-vdW-DF2": 0.12, "r²SCAN+rVV10": 0.06, "optB88-vdW": 0.12, "RPBE": 0.08, "range": "0.06 eV, of values near zero (0.06 eV without RPBE)"}, "clean": {"rev-vdW-DF2": 0.04, "r²SCAN+rVV10": 0.02, "optB88-vdW": 0.05, "RPBE": 0.04}}, "top_above_the_free_molecule_eV": {"covered": {"rev-vdW-DF2": -0.28, "r²SCAN+rVV10": -0.43, "optB88-vdW": -0.2, "RPBE": 0.11, "range": "0.54 eV, 212% of their mean size (0.23 eV without RPBE)", "signs": "differ, but only by RPBE's"}, "clean": {"rev-vdW-DF2": -0.49, "r²SCAN+rVV10": -0.67, "optB88-vdW": -0.39, "RPBE": -0.25}}, "top_above_the_products_eV": {"covered": {"rev-vdW-DF2": 0.73, "r²SCAN+rVV10": 0.72, "optB88-vdW": 0.72, "RPBE": 0.66, "range": "0.07 eV, 10% of their mean size (0.01 eV without RPBE)"}, "clean": {"rev-vdW-DF2": 0.75, "r²SCAN+rVV10": 0.79, "optB88-vdW": 0.72, "RPBE": 0.7}}, "reaction_energy_eV": {"covered": {"rev-vdW-DF2": -0.61, "r²SCAN+rVV10": -0.66, "optB88-vdW": -0.6, "RPBE": -0.58, "range": "0.08 eV, 13% of their mean size (0.06 eV without RPBE)", "signs": "agree"}, "clean": {"rev-vdW-DF2": -0.71, "r²SCAN+rVV10": -0.77, "optB88-vdW": -0.67, "RPBE": -0.66}}, "rise_of_the_top_from_the_clean_face_eV": {"rev-vdW-DF2": 0.21, "r²SCAN+rVV10": 0.24, "optB88-vdW": 0.19, "RPBE": 0.35, "range": "0.16 eV, 65% of their mean size (0.05 eV without RPBE)", "signs": "agree"}, "entrance": "PET-MAD pressed the molecule through the layer onto the slab and lifted it off in several ways, and DFT relaxed only the highest point of the lowest one or two, with the height of its centre held and springs that keep its bonds from stretching far, which can raise it. A point whose layer then moved by over 0.8 Å is passed over, so the easiest way in may be lower. It lay 4.8 Å from the slab, and at -0.07 eV against the free molecule in rev-vdW-DF2. So no clear barrier over the gas was seen, but the potential may hide one further in.", "rates": {"about": "By transition-state theory, at kT/h over the highest in free energy of the top and the two sides, with no tunnelling, diffusion or count of equivalent paths. Where two fragments meet, a constant is per site, and is to be multiplied by both coverages. The adsorbate's atoms vibrate harmonically on a rigid slab, with imaginary modes and those under 50 cm⁻¹ raised to that, which understates the entropy of what is loosely bound. They leave out the layer's own vibrations and the entropy of its arrangements.", "°C": [200, 300, 400], "forward": {"rev-vdW-DF2_zero_point_change_to_the_top_eV": -0.09, "rev-vdW-DF2_prefactor_over_the_top_at_300_°C_per_s": "8.9e+12", "log10_rate_constant_per_s": {"rev-vdW-DF2": [12.7, 12.7, 12.8], "r²SCAN+rVV10": [13.0, 13.1, 13.1], "optB88-vdW": [12.6, 12.7, 12.8], "RPBE": [13.0, 13.1, 13.1], "range": [0.4, 0.4, 0.3], "range_without_RPBE": [0.4, 0.4, 0.3]}}, "backward": {"rev-vdW-DF2_zero_point_change_to_the_top_eV": -0.03, "rev-vdW-DF2_prefactor_over_the_top_at_300_°C_per_s": "3.0e+13", "log10_rate_constant_per_s": {"rev-vdW-DF2": [6.0, 7.4, 8.4], "r²SCAN+rVV10": [5.8, 7.3, 8.3], "optB88-vdW": [6.0, 7.4, 8.4], "RPBE": [6.6, 8.0, 8.9], "range": [0.8, 0.7, 0.6], "range_without_RPBE": [0.2, 0.1, 0.1]}}, "from_the_gas": {"about": "Of an ideal gas that is trapped at every collision, and then either leaves or takes this step, on 15 sites a nm². It assumes a free way to where the path begins, which may be a ready hole in the layer, so the real chance may be orders of magnitude lower.", "collisions_per_site_and_s_at_10_Pa": [57000.0, 52000.0, 48000.0], "log10_chance_per_collision_if_the_way_in_is_free": {"rev-vdW-DF2": [0.0, 0.0, -0.1], "r²SCAN+rVV10": [0.0, 0.0, 0.0], "optB88-vdW": [-0.1, -0.2, -0.3], "RPBE": [-2.8, -2.5, -2.3], "range": [2.8, 2.5, 2.3], "range_without_RPBE": [0.1, 0.2, 0.3]}}}, "in_rev-vdW-DF2": {"apart": {"H2*": "H to 1 Ru (×2)", "H*": "H to 3 Ru"}, "along_the_path": {"before": {"eV_against_the_top_on_the_structures_mesh": -0.05, "parting_H1–H2_Å": 0.91, "bonded": "H to 1 Ru (×2)"}, "top": {"eV_against_the_top_on_the_structures_mesh": 0.0, "parting_H1–H2_Å": 1.18, "bonded": "H to 1 Ru (×2)"}, "after": {"eV_against_the_top_on_the_structures_mesh": -0.73, "parting_H1–H2_Å": 3.14, "bonded": "H to 3 Ru (×2)"}}, "at_the_top": {"bonds_to_the_slab_Å": {"H1–Ru(s)": [1.67], "H2–Ru(s)": [1.66]}, "bader_charge_e": -0.09, "bader_charges_e": {"H1": -0.05, "H2": -0.05}, "work_function_eV": {"the_layer_alone": 6.91, "with_it": 6.76}, "wavenumbers_cm-1": "806i 198 445 536 1792 1900", "to_the_nearest_spectators_Å": ["H2–C(l) 2.72", "H2–C(l) 2.74", "H1–C(l) 3.69"], "structure_Å": "H1 0.00 0.00 1.39; H2 -0.02 1.17 1.55; Ru(s) -0.01 0.82 -0.07; C(l) -2.70 0.79 1.85; C(l) 2.68 0.79 1.85; C(l) 2.81 -2.39 1.49"}}, "doubts": ["Some of these results are doubtful; see the notes after them."], "notes_on_the_results": {"doubts": ["On PET-MAD 9 of 40 starts of H2* on the clean face broke up, so it may split as it lands. Its state is only the lowest that stayed whole."]}, "run_times": ["a search for a fragment's layers with the learned potential PET-MAD (104 atoms): 2,716 s on 16 vCPUs (AMD EPYC).", "anneals by molecular dynamics, and relaxations with a learned potential, and not DFT (84 atoms): 67 s on one shared H100.", "relaxations with a learned potential, and not DFT (84 atoms): 2 s on one shared H100.", "rev-vdW-DF2 relaxation of a slab in our DFT code, 4 runs (84 atoms): 60 to 220 s each on 16 vCPUs (AMD EPYC, Intel Xeon).", "rev-vdW-DF2 single point on a slab in our DFT code, with a search for lower electronic states, 3 runs (84 to 86 atoms): 22 to 263 s each on 16 vCPUs (AMD EPYC).", "a search for a fragment's poses with the learned potential PET-MAD (66 atoms): 158 s on 16 vCPUs (AMD EPYC).", "a search for a step's saddles with the learned potential PET-MAD, 2 runs (66 to 86 atoms): 365 to 990 s each on 16 vCPUs (AMD EPYC).", "a search for a fragment's poses among spectators with the learned potential PET-MAD (86 atoms): 563 s on 16 vCPUs (Intel Xeon).", "rev-vdW-DF2 search for a saddle and its ends in our DFT code, with the learned potential PET-MAD choosing the steps (86 atoms): 1,292 s on 16 vCPUs (Intel Xeon).", "r²SCAN+rVV10 single point on a slab in our DFT code, with a search for lower electronic states, 2 runs (84 to 86 atoms): 137 to 313 s each on 16 vCPUs (AMD EPYC, Intel Xeon).", "optB88-vdW single point on a slab in our DFT code, with a search for lower electronic states, 2 runs (84 to 86 atoms): 42 to 49 s each on 16 vCPUs (AMD EPYC).", "RPBE single point on a slab in our DFT code, with a search for lower electronic states, 2 runs (84 to 86 atoms): 32 to 44 s each on 16 vCPUs (AMD EPYC).", "rev-vdW-DF2 force constants of an adsorbate by finite differences in our DFT code (86 atoms): 406 s on 16 vCPUs (Intel Xeon)."]}